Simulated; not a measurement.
{"formula": "Tl2BaSnTe4", "space_group": "I-42m", "property": "band gap", "method": {"name": "HSE06, without phonons or spin–orbit coupling, but for the values that name the coupling", "program": "dft", "known_error": "In our tests on 27 semiconductors to which it gave under 1 eV, HSE06 missed the measured gap by 0.2 eV on average."}, "notes": ["HSE06's band edges were sought on its k-mesh, at points where the ground state's bands lie at or near their edges, and where its own levels pointed to a narrower gap. So a place that symmetry doesn't fix is usually taken from those bands, and is only rough.", "The change that spin–orbit coupling makes to the gap is from HSE06 made self-consistent with it.", "In our tests on 16 gaps under 4 eV, HSE06 with the coupling was 0.2 eV narrower than measured on average, and it can be 1 eV narrower in an ionic crystal.", "Coordinates of k are in the reciprocal axes of the conventional cell."], "structure": {"cell": {"a": 8.186, "c": 8.383}, "sites": [["Tl", "4c", 0, 0.5, 0], ["Ba", "2a", 0, 0, 0], ["Sn", "2b", 0, 0, 0.5], ["Te", "8i", 0.1977, 0.1977, 0.308]], "relaxed_in": "r²SCAN+rVV10", "starting_structure": "a calculated one, made by putting other elements into a structure from the Materials Project or the Crystallography Open Database and relaxing it with the learned potential PET-OMat"}, "values": {"band_gap_eV": 0.84, "gap_type": "indirect", "valence_top_at": "zone-boundary point k = (0, 0, 1)", "conduction_bottom_at": "near k = (0.72, 0, 0)", "least_direct_gap_eV": 1.0, "least_direct_gap_at": "near k = (0, 0, 0.75)", "band_gap_with_spin_orbit_eV": 0.7, "least_direct_gap_with_spin_orbit_eV": 0.94}, "ground_state": {"method": "r²SCAN+rVV10", "program": "dft", "energy_above_hull_meV_per_atom": 0, "band_gap_eV": 0.62, "band_gap_with_spin_orbit_eV": 0.49, "magnetic_order": "none"}, "notes_on_the_results": {"notes": ["At their nearest, the two edges' k-points lie 0.21 Å⁻¹ apart.", "The coupling changes the ground state's gap by at most a third, and on average narrows its direct gaps by under a third of the least one, so the bands are taken not to be inverted by it."]}, "run_times": {"this_property": ["HSE06 single point with band energies, 2 runs (8 atoms): 18 s (45 k-points, bands at 8 k-points) and 24 s (4×4×4 k-mesh, bands at 4 k-points) on 16 vCPUs (AMD EPYC).", "HSE06+SOC single point with band energies (8 atoms, 45 k-points, bands at 2 k-points): 2.8 min on 32 vCPUs (Intel Xeon).", "Together these used 1.7 vCPU-hours."]}}